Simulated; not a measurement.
{"formula": "Y3ScO6", "space_group": "R-3", "property": "point defect", "of": {"defect": "Zr on Sc's site", "site": ["Sc", "3b", 0, 0, 0.5]}, "method": {"name": "r²SCAN supercell at one k-point, searched from several starting structures in PBEsol, relaxed in VASP, given its energies by single points in our DFT code, corrected for its size, and set against HSE06's band edges, with VASP's changes of energy in a larger supercell of 180 atoms", "program": "VASP 6.6.1 for the supercells' structures, with our DFT code for their energies, our DFT code for the band edges and the permittivity, and pydefect 0.10.1 for the correction", "known_error": "Twenty donors' levels were 0.15 eV from measured ones on average, but the seven deeper than 0.1 eV were 0.4 off and the worst 1.4; formation energies were 0.5 eV off for Schottky and Frenkel pairs, nearly all in halides, and a like calculation of neutral oxygen vacancies was 0.8 eV off; those tests had no larger supercell. All those tests but the oxygen vacancies' had VASP's energies for the supercells, and not our DFT code's. The cells weren't relaxed again in our DFT code, which would usually change the energies only slightly. A capture's relaxation and emission peak are more sensitive to that."}, "notes": ["The remaining notes are on the crystal's structure and ground state.", "The gap in r²SCAN is typically 20 to 30% too narrow, by our tests."], "caution": "Some of these results are doubtful; see the notes after them.", "structure": {"cell": {"a": 9.444, "c": 10.956}, "sites": [["Y", "18f", 0.0412, 0.267, 0.2058], ["Sc", "3a", 0, 0, 0], ["Sc", "3b", 0, 0, 0.5], ["O", "18f", 0.0278, 0.1856, 0.8797], ["O", "18f", 0.0274, 0.2092, 0.4033]], "relaxed_in": "r²SCAN", "starting_structure": "a calculated one from the Materials Cloud three-dimensional crystals database, as copied in the data set Massive Atomic Diversity"}, "values": {"host_band_gap_eV": 6.22, "stable_charges": [1, 0, -1, -2, -3], "transition_levels": [{"charges": "+1/0", "above_valence_band_eV": 5.25, "below_conduction_band_eV": 0.97}, {"charges": "0/-1", "above_valence_band_eV": 5.48, "below_conduction_band_eV": 0.74}, {"charges": "-1/-2", "above_valence_band_eV": 5.92, "below_conduction_band_eV": 0.3}, {"charges": "-2/-3", "above_valence_band_eV": 6.11, "below_conduction_band_eV": 0.11}], "formation_energy_with_fermi_level_at_valence_band_top_eV": {"+1": -4.48, "0": 0.76, "-1": 6.24, "-2": 12.16, "-3": 18.27}, "formation_energy_with_fermi_level_in_mid_gap_eV": -1.37, "growth_for_these_energies": {"favours_the_defect": "most", "chemical_potentials_from_elements_at_0_K_eV": {"Zr": -0.18, "Sc": -1.24}, "in_equilibrium_with": ["solid Y₂O₃ from the Materials Project", "solid ZrO (structure by analogy)", "solid Y₄Zr₃O₁₂ from the Materials Project"]}, "unpaired_electrons": {"+1": 0, "0": 1, "-1": 0, "-2": 1, "-3": 0}, "capture_of_a_carrier": {"charge_before": 0, "captures": "hole", "zero_phonon_line_eV": 5.25, "relaxation_energy_eV": null, "mean_phonon_energy_meV": null, "huang_rhys_factor": null, "classical_barrier_to_nonradiative_capture_eV": null, "emission_peak_if_radiative_eV": null, "emission_width_at_300_K_eV": null}}, "ground_state": {"method": "r²SCAN", "program": "our DFT code", "energy_above_hull_meV_per_atom": 0, "magnetic_order": "none"}, "notes_on_the_results": {"notes": ["Charges from +1 to −3 were calculated, in a supercell of 80 atoms whose images lie 11.0 Å apart. There, at one mean-value k-point, away from Γ, VASP relaxed 39 defect structures with PBEsol, and then, with r²SCAN, the best at each charge that the defect held. A relaxation stops, often at its first step in the second functional, once it is predicted to gain under 4 meV more in the first or 8 meV in the second, and that gain is counted. One that runs out of steps may have up to 50 meV left. The size correction (after Kumagai and Oba) uses a static permittivity of 12.2 to 13.6 by axis. Each of two sites of Sc had its own search through the charges. The numbers here are for the site Sc2, on which the defect costs least in r²SCAN, to within 0.05 eV, at a charge of 0.", "Aligned by the mean electrostatic potential, HSE06's valence-band top lies 0.74 eV below r²SCAN's, and its conduction-band bottom 0.29 eV above r²SCAN's, whose gap is 5.19 eV with the supercell's settings. Unless it is said below, a deep level stays put while those edges move, so its depth changes by that edge's shift.", "The formation energies and levels are from single points in our DFT code with r²SCAN, at the same k-point, on the structures that VASP relaxed: the perfect cell's and the defect's at charges of +1, 0, −1, −2 and −3. The elements' energies are our DFT code's too, as the chemical potentials are. The structures, the spins, the orbitals that decide which states count, the changes in the larger supercell and the relaxation that follows a capture are VASP's. So are r²SCAN's own gap and band edges above, and the energy by which the perfect crystal traps a carrier, which therefore compares only roughly with the energies here. Any other structure's energy is VASP's, plus the two codes' difference at the nearest of those charges.", "With r²SCAN, VASP also relaxed the states that are stable or nearly so in a larger supercell, of 180 atoms whose images lie 14.5 Å apart, and corrected them likewise. That changed their energies by 0.00 eV at +1, +0.02 eV at 0, +0.08 eV at −1, +0.08 eV at −2 and +0.24 eV at −3. The results include those changes, while the structures, the relaxation that follows a capture and any other state's energy are the first cell's. Counting from the valence-band top, the first cell alone gave (+1/0) at 5.23 eV; (0/−1) at 5.42 eV; (−1/−2) at 5.92 eV; (−2/−3) at 5.95 eV. A still larger cell might move (−2/−3) by up to as much again, either way.", "At a charge of +1, it has 6 O at 2.12 Å, where Sc had 6 O at 2.14 Å. At a charge of 0, with one unpaired electron and 54% of the atoms' spin on one Zr, it has 6 O at 2.14 to 2.22 Å, where Sc had 6 O at 2.14 Å. At a charge of −1, it has 6 O at 2.13 to 2.28 Å, where Sc had 6 O at 2.14 Å, and lies 0.3 Å off the site. At a charge of −2, with one unpaired electron and 54% of the atoms' spin on one Zr and one Y, it has 6 O at 2.14 to 2.39 Å, where Sc had 6 O at 2.14 Å, and lies 0.4 Å off the site. At a charge of −3, it has 6 O at 2.13 to 2.29 Å, where Sc had 6 O at 2.14 Å, and lies 0.3 Å off the site.", "At a charge of 0 the defect can capture a hole from the valence-band top, which frees 5.25 eV. The energy that the atoms then give to phonons is too sensitive to the small forces that were left on the initial structure, so it isn't given, and nor is what follows from it. Any error in HSE06's gap passes into these energies. The hole is taken from its band's edge, though by this method it first traps itself in this crystal, by 0.48 eV, which would lower the zero-phonon line by as much.", "Where Zr has a partly filled d or f shell, its levels are less sure, since r²SCAN misplaces such a shell. That near the conduction-band bottom, and at so high a charge, (−1/−2) and (−2/−3) may not lie in the gap at all, given the error of the correction for the cell's size.", "The levels on the other site are only for information, and are from r²SCAN's energies in the first supercell, counted from HSE06's valence-band top. On Sc1 it costs 0.18 eV more in mid-gap, and has (+1/0) at 5.02 eV; (0/−2) unsettled at 6.04 eV; (−2/−3) at 6.13 eV.", "O₂ is taken as no richer than at 1000 K and 1 bar, and all else is at 0 K. With the Fermi level less than 4.48 eV above the valence-band top, or less than 0.13 eV below the conduction-band bottom, its energy is below zero, so it would form until it had pushed the Fermi level back.", "The level (−2/−3) lies inside r²SCAN's own conduction band, and would leave the gap if it moved with that edge to HSE06's. By this method, the last electron at a charge of −2 and −3 is bound hardly more deeply, if at all, than one that traps itself in the perfect crystal, which gains 0.56 eV with its self-interaction avoided. So it may belong or pass to the host, and those charges may not be stable. The charges 0 and −2 are stable by 0.12 eV at most, which is within this method's error, so they may not all be stable. Only the nearest neighbours are listed, so longer bonds may be left out. An element's sites are numbered in the order in which the structure lists them. HSE06 often makes so wide a gap too narrow, by a few tenths of an eV or, in the widest, by over 2 eV, so levels may lie further from one edge or both than is given, and one just inside the true gap may be missed. The edges' error also passes into the formation energies of charged states, and of those with a shallow or localised carrier."]}, "run_times": {"this_property": ["Our DFT code, r²SCAN single point, 7 runs: from 10 s (20 atoms, 54 k-points) to 2.8 min (80 atoms, 1 k-point, spin-polarised, charged cell) on 4 vCPUs (Intel Xeon), summing to 9.4 min.", "Our DFT code, HSE06 single point with band energies (20 atoms, 3×3×3 k-mesh, bands at 6 k-points): 87 s on 16 vCPUs (AMD EPYC).", "Our DFT code, r²SCAN single point with band energies (20 atoms, 81 k-points, bands at 4 k-points): 8 s on 4 vCPUs (AMD EPYC 9R45).", "Our DFT code, r²SCAN DFPT Γ-point phonons, permittivity and Born charges with their ground state (20 atoms, 54 k-points, further k-points of its own for the field's response): 1.7 min on 16 vCPUs (Intel Xeon).", "pydefect, finite-size charge corrections, 51 runs: 2 to 4 s each on 4 vCPUs, summing to 2.2 min.", "Its runs, timed or not, include those on the perfect crystal, and any on an element, but not those behind its hull of competing phases."]}}